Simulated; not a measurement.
{"formula": "SrCoAsO6", "space_group": "P312", "property": "effective masses", "method": {"name": "r²SCAN+U without spin–orbit coupling or phonons, as the bare bands' conductivity masses, averaged over each edge's carriers at 300 K", "program": "The DFT code and BoltzTraP2 26.3.1"}, "notes": ["A carrier's mass is the harmonic mean over directions.", "The distance to the next band is the least at one k-point, among the states within 0.1 eV of the edge.", "The masses are averaged over magnetic domains.", "The moments are held in their order, which a real crystal may have lost at 300 K. Another order, even of nearly the same energy, can halve or double a heavy mass.", "These masses can depend strongly on the U, and with the same U two codes differed by a quarter in one of our tests. Real carriers in such a crystal may hop as small polarons, which are left out.", "The remaining notes are on the crystal's structure and ground state.", "In our tests on oxides, the gap in r²SCAN with a U missed measured ones by 0.5 eV on average, and was about as often too wide as too narrow.", "r²SCAN+U can choose the wrong magnetic order, or give one to a crystal that really has none."], "caution": "Some of these results are doubtful; see the notes after them.", "values": {"electron_mass_mₑ": 5.5, "electron_masses_by_direction_mₑ": {"in the ab plane": 5.0, "along c": 6.9}, "electron_density_of_states_mass_mₑ": 6.7, "effective_density_of_conduction_states_at_300_K_per_cm3": 4.3e+20, "distance_to_the_next_conduction_band_of_its_spin_eV": 0.01, "hole_mass_mₑ": 3.0, "hole_masses_by_direction_mₑ": {"in the ab plane": 2.8, "along c": 3.7}, "hole_density_of_states_mass_mₑ": 4.1, "effective_density_of_valence_states_at_300_K_per_cm3": 2.1e+20, "distance_to_the_next_valence_band_of_its_spin_eV": 0.18}, "structure": {"cell": {"a": 4.875, "c": 5.413}, "sites": [["Sr", "1a", 0, 0, 0], ["Co", "1d", "1/3", "2/3", 0.5], ["As", "1f", "2/3", "1/3", 0.5], ["O", "6l", 0.3896, 0.0032, 0.3073]], "relaxed_in": "r²SCAN+U (U = 2.3 eV on Co)", "starting_structure": "a calculated one from the Alexandria database"}, "ground_state": {"method": "r²SCAN+U", "program": "dft", "energy_above_hull_meV_per_atom": 136, "magnetic_order": "antiferromagnetic"}, "notes_on_the_results": {"notes": ["The gap of these bands, 0.98 eV, is well under HSE06's, 2.11, but HSE06 can overstate the gaps of such compounds, so either may be the nearer.", "The magnetic cell is twice as large as the crystal's primitive cell. That folds the bands, so the next band can be the same one, brought from another wavevector."], "on_the_method": {"known_error": "We have no test on magnets or on bands as narrow as its electrons' and holes', whose masses depend strongly on the functional and the U, and whose real carriers often hop as small polarons."}}, "run_times": {"this_property": ["r²SCAN+U single point with band energies, 6 runs (18 atoms, 224 k-points, spin-polarised): from 22 s (bands at 2 k-points) to 86 s (bands at 320 k-points) on 16 vCPUs (AMD EPYC), summing to 5.7 min.", "BoltzTraP2, band interpolation and Boltzmann transport (18 atoms, 12 bands, 519 irreducible k-points): 11 s on 4 vCPUs (AMD EPYC).", "Together these used 91 vCPU-minutes."]}}